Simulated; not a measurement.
{"formula": "Mo2O2(PO4)(P2O7)", "space_group": "P-1", "property": "magnetic ground state among collinear orders", "method": {"name": "r²SCAN+U (U = 2.7 eV on Mo)", "program": "dft", "known_error": "On oxides and halides with a U in our tests, it told rightly whether a magnet has a net moment or is an antiferromagnet in 158 of 184, missed measured ordered moments by 0.3 μB on average, and gave an order to 10 of 11 that really have none. Its competing phases and elements may have used any of our builds. Put on one zero, their energies agreed within 0.13 meV per atom in nine of ten, but about one magnetic run in fifty ended in another state."}, "notes": ["The moments are spins alone, and a site's is that within a sphere whose radius is about 0.4 of its atom's shortest bond. That holds only a third to three quarters of a 4d or 5d ion's spin.", "A label such as Mo1 counts that element's sites, in the structure's order.", "The gap in r²SCAN+U may be too narrow, but a U on Mo or W can also open a gap in a crystal that is really a metal.", "A U can give moments to a compound with one d electron that really has none, as it does the metal SrVO₃, and VO₂, whose ions really pair."], "caution": "Some of these results are doubtful; see the notes after them.", "structure": {"cell": {"a": 8.903, "b": 8.862, "c": 8.999, "alpha": 106.53, "beta": 110.92, "gamma": 109.62}, "sites": [["Mo", "2i", 0.1826, 0.1651, 0.3379], ["Mo", "2i", 0.1733, 0.515, 0.8422], ["P", "2i", 0.0167, 0.7637, 0.0156], ["P", "2i", 0.4211, 0.3275, 0.7642], ["P", "2i", 0.4197, 0.5922, 0.6533], ["O", "2i", 0.0318, 0.614, 0.3426], ["O", "2i", 0.0158, 0.8953, 0.6642], ["O", "2i", 0.1021, 0.1874, 0.1066], ["O", "2i", 0.1059, 0.4101, 0.9858], ["O", "2i", 0.1367, 0.7121, 0.9429], ["O", "2i", 0.1406, 0.9134, 0.2065], ["O", "2i", 0.2664, 0.3437, 0.7967], ["O", "2i", 0.2863, 0.4379, 0.4643], ["O", "2i", 0.3064, 0.6312, 0.7425], ["O", "2i", 0.3354, 0.1779, 0.577], ["O", "2i", 0.4436, 0.6834, 0.0899], ["O", "2i", 0.4447, 0.2433, 0.3317], ["O", "2i", 0.4718, 0.484, 0.233]], "relaxed_in": "r²SCAN+U (U = 2.7 eV on Mo)", "starting_structure": "a calculated one from the Materials Project"}, "values": {"magnetic_order": "ferromagnetic", "kind_of_order_is_decided_in_this_method": false, "net_moment_μB_per_formula_unit": 1.0, "magnetisation_T": 0.042, "site_moments_μB": {"Mo1": 0.43, "O2": -0.11}, "list_of_orders": [{"order": "spins opposed in all of the Mo1–Mo1 pairs at 5.05 Å, none at 5.73 Å and none at 7.29 Å", "energy_meV_per_magnetic_atom": -0.1}, {"order": "spins opposed in all of the Mo1–Mo1 pairs at 5.05 Å, none at 5.73 Å and all at 7.29 Å", "energy_meV_per_magnetic_atom": -0.1}, {"order": "spins opposed in all of the Mo1–Mo1 pairs at 5.05 Å, all at 5.73 Å and all at 7.29 Å", "energy_meV_per_magnetic_atom": -0.1}, {"order": "spins opposed in all of the Mo1–Mo1 pairs at 5.05 Å, all at 5.73 Å and none at 7.29 Å", "energy_meV_per_magnetic_atom": -0.1}, {"order": "parallel spins", "energy_meV_per_magnetic_atom": 0}]}, "ground_state": {"method": "r²SCAN+U", "program": "dft", "energy_above_hull_meV_per_atom": 10}, "notes_on_the_results": {"notes": ["By their coarse meshes of k-points, the list's energies can be several meV off.", "The lowest orders that were compared lie within 1 meV per magnetic atom of each other, so in this method the crystal would order only below about 10 K, if at all, unless other pairs of spins couple more strongly.", "The crystal lies 10 meV per atom above another structure of this formula, one from the Materials Project in space group P2_1/c.", "The magnetic order is undecided, since the lowest states are too close to rank with confidence. One of them has opposed spins and no net moment, and the values are for another.", "This is the lowest state found from 17 collinear starts. The list's distances and energies, per magnetic atom, are from rougher runs with fewer k-points, on the structure relaxed from parallel spins. The differences below zero are too small for those runs to tell, and the lowest had no final run. The gap depends on the order: in r²SCAN+U and on the same k-points, another state, with opposed spins and no net moment, has a gap that is 0.16 eV wider. The list leaves out further states, from 0.0 up. The atoms that count as magnetic here are half of the Mo.", "The electrons with a U may settle in several states, and this is the lowest that a search found in this cell."]}}